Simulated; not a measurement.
{"material": "amorphous SiO₂/largely crystalline HfO₂ with an oxide layer of 50% Li and 50% Sn, at 3.6×10¹⁴ cations/cm²", "family": "thinner and thicker dipole layers between amorphous silica and largely crystalline hafnia", "design": {"dopant": "Sn", "codopant": "Li", "share": 50, "cations": 4}, "added_cations_1e14_per_cm2": {"Li": 1.81, "Sn": 1.81}, "method": "Learned potentials made this structure. NEP89 quenched the two films, and PET-MAD relaxed them, and then, with every mass set to 25 u, melted the middle of the stack at 5000 K, held it at 3200 K for 4.5 ps, cooled it to 1400 K in 9 ps and then to 100 K, and relaxed it. r²SCAN in our DFT code at 500 eV (PAW, Γ point, dipole correction) then relaxed it for up to 12 steps, towards 0.12 eV/Å. Atoms tagged 0 stayed where the potentials put them, and those tagged 2 moved as one body. The undoped stacks' and crystalline oxides' values were calculated beforehand in our DFT code, with the same PAW files. A threshold shift is the vacuum step of a blank, which is the same stack with a layer of HfO₂, less this stack's. The blank's layer has as many cations as this one. What HSE06 adds to the blank is taken from a blank with eight. No cell was tested for whether bonds still join the silica to the hafnia.", "check_against_measurements": {"summary": "At these doses this method failed its check, on La, Al and Y. With 4 cations their shifts from the blank were 0.165 V off (root mean square), where predicting no shift gives 0.166, and with 12 they were 0.37 V off, against 0.29. From the stack with no layer, which wasn't the check's zero, they were 0.05 and 0.20 V off. At both doses the three came out in the measured order, and differences between them were 0.04 and 0.31 V off, against 0.26 and 0.47 for predicting none. The measured values were interpolated or scaled from other doses. The other elements, and the gap, thickness and energy, are unchecked.", "properties": {}}, "limits": "There is no silicon channel, gate metal or fixed charge, and the layer was put at the interface by hand. The potentials have no explicit long-range electrostatics. PET-MAD's energies favour large dipoles more than r²SCAN's do, so it probably exaggerates differences between layers. The slab's free faces can set its gap. The melt's height is fixed by an assumed volume for each oxide, which the added thickness mostly repeats.", "zero_of_the_shifts": "The blank only adds HfO₂ to HfO₂, which should shift nothing, yet its vacuum step lies 0.21 ± 0.05 V from that of the stack with no layer, for an unknown cause. So the zero of these shifts is unsure by about that much, and those from the blank were mostly more negative than the measured ones.", "cells": 124, "threshold_shift_V": {"mean": -0.306, "standard_error": 0.077}, "added_thickness_angstrom": {"mean": 0.932, "standard_error": 0.024}, "slab_gap_r2SCAN_plus_HSE06_opening_eV": {"mean": 4.181, "standard_error": 0.075}, "energy_per_cation_from_crystalline_oxide_eV": {"mean": 0.05, "standard_error": 0.065}, "single_cells_shifts_V": [-0.14, -2.06, 0.67, 1.37, 0.55, -0.85, -0.98, -0.23, -0.36, -0.81, 1.09, 1.13, 0.19, -1.54, 0.49, 1.01, -1.08, -0.25, 0.62, 0.23, 0.46, -0.39, -1.55, -0.12, -0.66, 0.95, -1.51, 0.05, -0.44, -0.72, -1.46, -2.42, -1.85, 0.84, -0.2, -0.51, -1.94, -2.29, -0.2, -1.19, 0.16, 0.28, 0.23, -0.92, 0.79, 0.27, -0.57, 0.98, -0.32, -1.61, 1.24, -0.22, -0.64, -0.31, 0.27, -0.89, -0.78, 0.1, 0.07, -0.93, -1.95, 0.29, -0.02, -0.16, 0.23, 0.87, -0.73, 0.35, -0.36, 0.46, -0.44, -0.73, 1.11, -0.2, -0.43, 0.08, -0.71, 1.02, 0.1, 0.09, -0.14, 0.23, -0.16, -1.59, -1.44, -1.02, 0.26, -0.56, 0.56, 0.63, -1.31, 0.44, -0.75, -0.05, -1.28, -1.09, -0.69, -0.88, 0.22, -0.23, 0.13, -0.93, -0.75, 0.64, -1.62, 0.91, -0.52, -0.37, -0.96, -0.55, -0.71, 0.91, -0.94, 0.37, 1.2, -0.21, -1.34, -1.52, -0.74, 0.42, -1.73, -1.1, 0.9, -0.57], "report": "Means over 124 cells, each ± its standard error. Learned potentials melted, quenched and relaxed them, and r²SCAN relaxed their middles further.\nLeft out: 4 because the gap was under 0.2 eV.\nThreshold shift from the blank: −0.31 ± 0.08 V. Single cells scatter by 0.85 V, with quartiles of −0.88, −0.24 and +0.27 V.\nThat is a dipole of −0.22 ± 0.06 D for each added cation, counted positive where the hafnia's side is positive.\nFrom the stack with no layer, the shift would be −0.09 ± 0.08 V. At this dose that zero came nearer the measurements, on the three elements that were compared.\nFormal ionic charges on the same atoms, with no electronic screening, would give −0.91 ± 0.40 V from the blank.\nIn 4 of the cells, HSE06 at fixed atoms moves the shift by −0.00 ± 0.02 V. That isn't included.\nNo measured shift was compared for Li.\nNo measured shift was compared for Sn.\nLi: effective coordination number 3.0, with Li–O bonds of 1.97 Å. Of its oxygens, 59% also bind Si and 62% Hf. Its depths have a standard deviation of 2.4 Å.\nSn: effective coordination number 4.8, with Sn–O bonds of 2.02 Å. Of its oxygens, 45% also bind Si and 61% Hf. Its depths have a standard deviation of 1.9 Å.\nAgainst the stack with no layer, Si–O–Si bridges change by −1.9 ± 0.2 a cell, and oxygens on just one Si by +3.9 ± 0.4. Against the blank, whose HfO₂ itself opens about two bridges, they change by −0.3 ± 0.2 and +0.6 ± 0.3.\nCells with an O–O bond: 1.\nThickness added to the stack with no layer: +0.93 ± 0.02 Å. The melt was held 0.93 Å taller, by an assumed 25.5 Å³ for each added cation with its oxygen, so this thickness mostly repeats an input.\nGap of the whole slab: 4.18 ± 0.07 eV, against 5.12 in the blank. It is r²SCAN's mean of 3.09 eV, plus the 1.09 eV that HSE06 adds in 4 of the cells.\nIn r²SCAN the highest filled state lies 94% on O, with 34% in the two unmelted outer layers. In r²SCAN the lowest empty state lies 55% on O, 29% on Sn, 13% on Hf, with 9% in the two unmelted outer layers. A state's shares are as our DFT code divides it among the atoms, and another division would give other shares.\nEnergy to take in a cation from Li₂O (space group 225, relaxed in r²SCAN in VASP) and SnO₂ (space group 136, relaxed in r²SCAN in VASP): +0.05 ± 0.06 eV. It includes what the fast quench leaves in the glass.\nThe blank's layer has as many cations as this one. What HSE06 adds to the blank is taken from a blank with eight. No cell was tested for whether bonds still join the silica to the hafnia.\nr²SCAN's root mean square force on the melted atoms was 0.21 eV/Å before it relaxed them. The largest force left in a cell has a median of 0.10 eV/Å, and is at most 2.49.", "run_times": ["melt and quench of 2 cells with the learned potential PET-MAD, 64 runs (153 atoms): 2,410 to 6,810 s each on 4 vCPUs (AMD EPYC, Intel Xeon).", "r²SCAN relaxation in our DFT code, 128 runs (153 atoms): 100 to 807 s each on 16 vCPUs (AMD EPYC, Intel Xeon).", "HSE06 single point in our DFT code, 4 runs (153 atoms): 536 to 932 s each on 16 vCPUs (AMD EPYC, Intel Xeon)."]}